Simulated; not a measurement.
{"formula": "K2GeF8", "space_group": "C2/m", "property": "band gap", "method": {"name": "HSE06, without phonons or spin–orbit coupling, but for the values that name the coupling", "program": "dft"}, "notes": ["HSE06's band edges were sought on its k-mesh, at points where the ground state's bands lie at or near their edges, and where its own levels pointed to a narrower gap. So a place that symmetry doesn't fix is usually taken from those bands, and is only rough.", "Coordinates of k are in the reciprocal axes of the conventional cell."], "values": {"band_gap_eV": 5.81, "gap_type": "indirect, but nearly direct", "valence_top_at": "zone-boundary point k = (1, 0, 0)", "conduction_bottom_at": "near k = (0.57, 0, −0.02)", "least_direct_gap_eV": 5.82, "least_direct_gap_at": "zone-boundary point k = (1, 0, 0)", "band_gap_with_spin_orbit_eV": 5.81}, "structure": {"cell": {"a": 10.437, "b": 5.782, "c": 6.469, "beta": 118.93}, "sites": [["K", "4i", 0.2542, 0, 0.7512], ["Ge", "2a", 0, 0, 0], ["F", "4i", 0.1633, 0, 0.2893], ["F", "4i", 0.4233, 0, 0.4549], ["F", "8j", 0.0792, 0.2188, 0.8998]], "relaxed_in": "r²SCAN", "starting_structure": "a calculated one from the Alexandria database"}, "ground_state": {"method": "r²SCAN", "program": "dft", "energy_above_hull_meV_per_atom": 20, "band_gap_eV": 3.69, "magnetic_order": "none"}, "notes_on_the_results": {"notes": ["Spin–orbit coupling doesn't change the gap in r²SCAN on this structure, and so is taken not to change HSE06's."], "on_the_method": {"known_error": "In our tests on ten ionic halides to which it gave 4 to 6 eV, HSE06 was 1.1 to 2.6 eV narrower than the measured band gap."}}, "run_times": {"this_property": ["HSE06 single point with band energies (11 atoms, 30 k-points, bands at 5 k-points): 11 s on 16 vCPUs (AMD EPYC).", "r²SCAN+SOC single point with band energies (11 atoms, 60 k-points, with a search for the band edges over many further k-points): 22 s on 16 vCPUs (Intel Xeon).", "Together these used 8.8 vCPU-minutes.", "Of these, the runs added for a study of the band edges with spin–orbit coupling (methods run: r²SCAN+SOC) used 5.9 vCPU-minutes.", "A calculation may also rest on runs that weren't added for it."]}}